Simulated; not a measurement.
{"formula": "Cu6As4S9", "space_group": "P1", "property": "self-trapping of a carrier as a small polaron", "of": {"carrier": "electron"}, "method": {"name": "r²SCAN supercell at one k-point, searched from several distortions in PBEsol, with the carrier's self-interaction avoided by taking its energy from an orbital of the distorted, neutral cell and its forces from a run with a twentieth of it", "program": "VASP 6.6.1, with our DFT code for the permittivities", "known_error": "In 34 cases in oxides and halides, of which only three were free holes, it agreed with measurement on whether a carrier traps itself."}, "notes": ["Only a few of the crystal's bonds and sites were distorted, so a trap elsewhere isn't ruled out.", "The remaining notes are on the crystal's structure and ground state.", "r²SCAN puts Cu's and Ag's filled d levels too high, so such a compound's gap is typically 0.6 to 1.1 eV too narrow, and can close."], "values": {"trapping_energy_eV": 0.0}, "structure": {"cell": {"a": 9.078, "b": 9.07, "c": 9.829, "alpha": 90.11, "beta": 107.75, "gamma": 109.44}, "sites": [["Cu", "1a", 0, 0, 0], ["Cu", "1a", 0.0441, 0.3502, 0.8063], ["Cu", "1a", 0.1327, 0.0503, 0.3971], ["Cu", "1a", 0.3369, 0.4508, 0.5994], ["Cu", "1a", 0.378, 0.7764, 0.4043], ["Cu", "1a", 0.4468, 0.143, 0.1904], ["Cu", "1a", 0.4979, 0.4978, 0.9969], ["Cu", "1a", 0.5759, 0.1692, 0.6014], ["Cu", "1a", 0.647, 0.5259, 0.3848], ["Cu", "1a", 0.6911, 0.9051, 0.1918], ["Cu", "1a", 0.8043, 0.5962, 0.8066], ["Cu", "1a", 0.8518, 0.9369, 0.6099], ["As", "1a", 0.091, 0.6983, 0.6134], ["As", "1a", 0.1764, 0.3894, 0.2177], ["As", "1a", 0.2558, 0.7536, 0.999], ["As", "1a", 0.2811, 0.0657, 0.7817], ["As", "1a", 0.5095, 0.8319, 0.7843], ["As", "1a", 0.756, 0.2549, 1.0007], ["As", "1a", 0.8713, 0.2854, 0.3738], ["As", "1a", 0.9286, 0.6106, 0.2052], ["S", "1a", 0.054, 0.1022, 0.8004], ["S", "1a", 0.0816, 0.4387, 0.5982], ["S", "1a", 0.1313, 0.7963, 0.3941], ["S", "1a", 0.2015, 0.1509, 0.2019], ["S", "1a", 0.2493, 0.4914, 1.0094], ["S", "1a", 0.3359, 0.1976, 0.6002], ["S", "1a", 0.4014, 0.5328, 0.3963], ["S", "1a", 0.4363, 0.8856, 0.2058], ["S", "1a", 0.4889, 0.2433, 0.9887], ["S", "1a", 0.549, 0.5988, 0.7955], ["S", "1a", 0.5932, 0.9258, 0.5995], ["S", "1a", 0.6343, 0.2735, 0.4048], ["S", "1a", 0.6999, 0.6543, 0.1972], ["S", "1a", 0.7409, 0.9893, 0.9866], ["S", "1a", 0.7831, 0.3352, 0.7942], ["S", "1a", 0.8367, 0.6815, 0.5946], ["S", "1a", 0.8799, 0.0429, 0.4027], ["S", "1a", 0.9964, 0.7473, 0.0107]], "relaxed_in": "r²SCAN", "starting_structure": "a measured one from the Crystallography Open Database"}, "ground_state": {"method": "r²SCAN", "program": "our DFT code", "energy_above_hull_meV_per_atom": 32, "magnetic_order": "none"}, "notes_on_the_results": {"notes": ["The supercell has 76 atoms, and its images lie 10.5 Å apart. In that cell, at one mean-value k-point, away from Γ, VASP relaxed five starting distortions with PBEsol, in which none bound the electron, and then the likeliest of them with r²SCAN. In r²SCAN, at that k-point, the undistorted cell's lowest empty orbital is 43% on As, 33% on S and 24% on Cu, counting only what lies within spheres about the atoms, which would miss much of it if it is s-like.", "No self-trapped electron was found. From the likeliest starting structure it spread too far to count as localised in both functionals, even when the forces that it exerts on the atoms were artificially increased. So the trapping energy is given as 0. A large polaron, wider than the cell, isn't ruled out.", "A starting distortion around a single atom was calculated for As and Cu, and for no other element. A lower state may have been missed, since the starting structures covered two of the eight sites of As and two of the twelve sites of Cu."]}, "run_times": {"this_property": ["Our DFT code, r²SCAN single point (38 atoms, 18 k-points): 11 s on 16 vCPUs (AMD EPYC).", "Our DFT code, r²SCAN DFPT permittivity and Born charges with their ground state (38 atoms, 12 k-points): 25 min on 16 vCPUs (AMD EPYC).", "Our DFT code, r²SCAN DFPT Γ-point phonons with their ground state (38 atoms, 12 k-points): 8.3 min on 16 vCPUs (AMD EPYC)."]}}